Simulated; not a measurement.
{"series": "Metals through monolayer 1H-MoS₂ with two S vacancies, one in each face and as close as they can be, at 4% biaxial tension", "what_changes": "the metal", "about": "These values are gathered from the members' own records, and the series may have further members that aren't given here. A pair of members is compared in the methods that have both. The methods disagree on it if two put it in opposite orders, each by more than any stated margin, and it's otherwise too close to tell if one is within that margin. Signs are counted likewise. A percentage is null where the mean size is within the margin. Agreement between methods doesn't show that they're right.", "quantities": [{"quantity": "the barrier for one neutral atom to pass through, from where it lands on the upper face (0 where it falls into the opening; a low one can hide a deep trap, as it leaves out the energy to get away), in eV", "methods_and_checks": ["Plane-wave PAW DFT in our DFT code, on a neutral, free-standing sheet. r²SCAN+rVV10 (in TaS₂ and NbS₂, rev-vdW-DF2) relaxed the minima and paths, which the learned potential PET-MAD-S 1.6 proposed, and the other functionals are single points at its structures. The barriers are unchecked, as we found no measured one for a metal's passage through a known opening. Against related measurements, mostly on supported sheets or bulk crystals, r²SCAN+rVV10 missed two of our marks. Taking a top under the free atom's energy plus 0.3 eV as passable, it gave 4 of 5 reported outcomes (3 of them inferred with DFT's help), but not the only one that was blocked, Au at bilayer silica. For K on graphene it gave a binding 46% (0.46 eV) stronger, and a height just over 7% lower, than those on graphite, against marks of 25% and 7%. It met our marks on 6 bond lengths in graphene's holes (1.2% off on average; 4 are EXAFS fits of N-doped carbon powders) and on adatoms' sites and magnetism (5 of 6 right, but not Co's site). The search can miss a lower path or minimum. A second one, with other random starts and twice the effort, moved 5 of 58 random cases' barriers by over 0.1 eV: one down by 0.4 eV (53%), and four up by 8 to 14%. Another learned potential led DFT to a barrier over 0.1 eV lower in 2 of 27 (by 4 to 5%), and to such a deeper minimum in 1 of 28 (by 7% of its binding). Cells about twice as large moved 10 barriers by 0.05 eV on average (1.5% of their mean, but 45% of the smallest), and their binding energies by up to 7%, though the cases that depend most on the k-mesh weren't among them. In 4 cases VASP, on the same structures, differed by up to 0.02 eV in the barrier (at most 8%) and up to 0.13 eV in the binding energy (29% of that one)."], "members": [{"member": "Li", "r²SCAN+rVV10": 2.57, "HSE06+rVV10": 1.76, "rev-vdW-DF2": 2.63, "RPBE": 2.77}, {"member": "Na", "note": "The highest hop stays outside the sheet, on one face, so the crossing itself is easier than the barrier.", "r²SCAN+rVV10": 2.77, "HSE06+rVV10": 1.69, "rev-vdW-DF2": 3.21, "RPBE": 3.35}, {"member": "Al", "r²SCAN+rVV10": 1.32, "HSE06+rVV10": 1.04, "rev-vdW-DF2": 1.73, "RPBE": 1.8}, {"member": "Ti", "note": "In r²SCAN+rVV10 the opening holds the atom 2.5 eV more tightly than the perfect sheet does, so getting away costs more than passing.", "r²SCAN+rVV10": 1.94, "HSE06+rVV10": 1.73, "rev-vdW-DF2": 1.83, "RPBE": 2.09}, {"member": "Cr", "note": "In r²SCAN+rVV10 the cell's moment is 4 μB at the upper landing and 2 at the top, so the barrier assumes that the spin changes freely on the way.", "r²SCAN+rVV10": 1.82, "HSE06+rVV10": 1.85, "rev-vdW-DF2": 1.45, "RPBE": 1.89}, {"member": "Ni", "note": "In r²SCAN+rVV10 the cell's moment is 0 μB at the upper landing and 2 at the top, so the barrier assumes that the spin changes freely on the way. In r²SCAN+rVV10 the opening holds the atom 0.9 eV more tightly than the perfect sheet does, so getting away costs more than passing.", "r²SCAN+rVV10": 0.35, "HSE06+rVV10": 0.31, "rev-vdW-DF2": 0.55, "RPBE": 0.67}, {"member": "Cu", "note": "In r²SCAN+rVV10 the opening holds the atom 1.3 eV more tightly than the perfect sheet does, so getting away costs more than passing.", "r²SCAN+rVV10": 0.83, "HSE06+rVV10": 0.92, "rev-vdW-DF2": 1.04, "RPBE": 1.36}, {"member": "Mo", "note": "In r²SCAN+rVV10 the cell's moment is 2 μB at the upper landing and 0 at the top, so the barrier assumes that the spin changes freely on the way. In r²SCAN+rVV10 the opening holds the atom 3.0 eV more tightly than the perfect sheet does, so getting away costs more than passing.", "r²SCAN+rVV10": 1.29, "HSE06+rVV10": 1.28, "rev-vdW-DF2": 1.08, "RPBE": 1.27}, {"member": "Ru", "note": "From above the atom can stop at a height of 1.2 Å, but a way that never rises more than 0.1 eV above that leads on to a minimum that is 0.12 eV lower, in r²SCAN+rVV10 on the coarser k-mesh. So that minimum is taken as the landing. In r²SCAN+rVV10 the cell's moment is 0 μB at the upper landing and 2 at the top, so the barrier assumes that the spin changes freely on the way. In r²SCAN+rVV10 the opening holds the atom 2.6 eV more tightly than the perfect sheet does, so getting away costs more than passing.", "r²SCAN+rVV10": 0.88, "HSE06+rVV10": 0.7, "rev-vdW-DF2": 0.96, "RPBE": 1.0}, {"member": "Rh", "note": "From above the atom can stop at a height of 1.5 Å, but a way that never rises more than 0.1 eV above that leads on to a minimum that is 0.13 eV lower, in r²SCAN+rVV10 on the coarser k-mesh. So that minimum is taken as the landing. In r²SCAN+rVV10 the opening holds the atom 2.1 eV more tightly than the perfect sheet does, so getting away costs more than passing. The finer k-mesh moved r²SCAN+rVV10's barrier from 0.60 to 0.52 eV, so it probably depends on the cell's size too.", "r²SCAN+rVV10": 0.52, "HSE06+rVV10": 0.54, "rev-vdW-DF2": 0.41, "RPBE": 0.53}, {"member": "Pd", "note": "In r²SCAN+rVV10 the cell's moment is 0 μB at the upper landing and 2 at the top, so the barrier assumes that the spin changes freely on the way. In r²SCAN+rVV10 the opening holds the atom 1.8 eV more tightly than the perfect sheet does, so getting away costs more than passing.", "r²SCAN+rVV10": 1.23, "HSE06+rVV10": 0.94, "rev-vdW-DF2": 1.33, "RPBE": 1.73}, {"member": "Ag", "note": "In r²SCAN+rVV10 the cell's moment is 1 μB at the upper landing and 3 at the top, so the barrier assumes that the spin changes freely on the way.", "r²SCAN+rVV10": 1.69, "HSE06+rVV10": 1.39, "rev-vdW-DF2": 1.91}, {"member": "In", "note": "In r²SCAN+rVV10 the cell's moment is 1 μB at the upper landing and 3 at the top, so the barrier assumes that the spin changes freely on the way. At the top an electronic state lies 0.07 eV under the one that the band followed. Its energy is given, though the structure isn't that state's own saddle.", "r²SCAN+rVV10": 1.57, "HSE06+rVV10": 0.92, "rev-vdW-DF2": 1.98, "RPBE": 2.23}, {"member": "Ta", "note": "In r²SCAN+rVV10 the opening holds the atom 3.8 eV more tightly than the perfect sheet does, so getting away costs more than passing.", "r²SCAN+rVV10": 1.82, "HSE06+rVV10": 1.57, "rev-vdW-DF2": 1.82, "RPBE": 1.96}, {"member": "W", "note": "In r²SCAN+rVV10 the cell's moment is 0 μB at the upper landing and 2 at the top, so the barrier assumes that the spin changes freely on the way.", "r²SCAN+rVV10": 1.79, "HSE06+rVV10": 1.67, "rev-vdW-DF2": 1.8, "RPBE": 2.07}, {"member": "Ir", "note": "In r²SCAN+rVV10 the opening holds the atom 3.6 eV more tightly than the perfect sheet does, so getting away costs more than passing.", "r²SCAN+rVV10": 0.47, "HSE06+rVV10": 0.55, "rev-vdW-DF2": 0.39, "RPBE": 0.53}, {"member": "Pt", "note": "In r²SCAN+rVV10 the opening holds the atom 2.6 eV more tightly than the perfect sheet does, so getting away costs more than passing. The finer k-mesh moved r²SCAN+rVV10's barrier from 0.27 to 0.34 eV, so it probably depends on the cell's size too.", "r²SCAN+rVV10": 0.34, "HSE06+rVV10": 0.02, "rev-vdW-DF2": 0.64, "RPBE": 0.73}, {"member": "Au", "note": "In r²SCAN+rVV10 the opening holds the atom 2.7 eV more tightly than the perfect sheet does, so getting away costs more than passing.", "r²SCAN+rVV10": 1.04, "HSE06+rVV10": 0.86, "rev-vdW-DF2": 1.21, "RPBE": 1.58}]}, {"quantity": "the atom's binding energy in the deepest minimum that was found at the opening with the sheet's atoms in their places, from the free atom (positive where it binds), in eV", "methods_and_checks": ["Plane-wave PAW DFT in our DFT code, on a neutral, free-standing sheet. r²SCAN+rVV10 (in TaS₂ and NbS₂, rev-vdW-DF2) relaxed the minima and paths, which the learned potential PET-MAD-S 1.6 proposed, and the other functionals are single points at its structures. The barriers are unchecked, as we found no measured one for a metal's passage through a known opening. Against related measurements, mostly on supported sheets or bulk crystals, r²SCAN+rVV10 missed two of our marks. Taking a top under the free atom's energy plus 0.3 eV as passable, it gave 4 of 5 reported outcomes (3 of them inferred with DFT's help), but not the only one that was blocked, Au at bilayer silica. For K on graphene it gave a binding 46% (0.46 eV) stronger, and a height just over 7% lower, than those on graphite, against marks of 25% and 7%. It met our marks on 6 bond lengths in graphene's holes (1.2% off on average; 4 are EXAFS fits of N-doped carbon powders) and on adatoms' sites and magnetism (5 of 6 right, but not Co's site). The search can miss a lower path or minimum. A second one, with other random starts and twice the effort, moved 5 of 58 random cases' barriers by over 0.1 eV: one down by 0.4 eV (53%), and four up by 8 to 14%. Another learned potential led DFT to a barrier over 0.1 eV lower in 2 of 27 (by 4 to 5%), and to such a deeper minimum in 1 of 28 (by 7% of its binding). Cells about twice as large moved 10 barriers by 0.05 eV on average (1.5% of their mean, but 45% of the smallest), and their binding energies by up to 7%, though the cases that depend most on the k-mesh weren't among them. In 4 cases VASP, on the same structures, differed by up to 0.02 eV in the barrier (at most 8%) and up to 0.13 eV in the binding energy (29% of that one)."], "members": [{"member": "Li", "r²SCAN+rVV10": 2.95, "HSE06+rVV10": 3.16, "rev-vdW-DF2": 2.69, "RPBE": 2.44}, {"member": "Na", "r²SCAN+rVV10": 2.74, "HSE06+rVV10": 2.91, "rev-vdW-DF2": 2.36, "RPBE": 2.12}, {"member": "Al", "r²SCAN+rVV10": 3.65, "HSE06+rVV10": 4.19, "rev-vdW-DF2": 3.24, "RPBE": 2.66}, {"member": "Ti", "r²SCAN+rVV10": 5.43, "HSE06+rVV10": 5.51, "rev-vdW-DF2": 5.78, "RPBE": 5.0}, {"member": "Cr", "r²SCAN+rVV10": 3.07, "HSE06+rVV10": 3.25, "rev-vdW-DF2": 3.01, "RPBE": 2.42}, {"member": "Ni", "r²SCAN+rVV10": 4.31, "HSE06+rVV10": 3.7, "rev-vdW-DF2": 4.5, "RPBE": 3.7}, {"member": "Cu", "r²SCAN+rVV10": 3.59, "HSE06+rVV10": 3.49, "rev-vdW-DF2": 3.11, "RPBE": 2.5}, {"member": "Mo", "r²SCAN+rVV10": 4.66, "HSE06+rVV10": 4.92, "rev-vdW-DF2": 5.38, "RPBE": 4.13}, {"member": "Ru", "r²SCAN+rVV10": 5.71, "HSE06+rVV10": 5.51, "rev-vdW-DF2": 6.08, "RPBE": 4.7}, {"member": "Rh", "note": "The finer k-mesh moved r²SCAN+rVV10's barrier from 0.60 to 0.52 eV, so it probably depends on the cell's size too.", "r²SCAN+rVV10": 5.31, "HSE06+rVV10": 5.27, "rev-vdW-DF2": 5.39, "RPBE": 4.07}, {"member": "Pd", "r²SCAN+rVV10": 4.65, "HSE06+rVV10": 4.26, "rev-vdW-DF2": 4.28, "RPBE": 3.36}, {"member": "Ag", "r²SCAN+rVV10": 3.01, "HSE06+rVV10": 3.17, "rev-vdW-DF2": 2.56, "RPBE": 1.8}, {"member": "In", "note": "At the top an electronic state lies 0.07 eV under the one that the band followed. Its energy is given, though the structure isn't that state's own saddle.", "r²SCAN+rVV10": 2.83, "HSE06+rVV10": 3.12, "rev-vdW-DF2": 2.63}, {"member": "Ta", "r²SCAN+rVV10": 7.46, "HSE06+rVV10": 7.96, "rev-vdW-DF2": 7.29, "RPBE": 6.3}, {"member": "W", "r²SCAN+rVV10": 6.35, "HSE06+rVV10": 6.7, "rev-vdW-DF2": 6.82, "RPBE": 5.53}, {"member": "Ir", "r²SCAN+rVV10": 7.06, "HSE06+rVV10": 7.25, "rev-vdW-DF2": 7.01, "RPBE": 5.6}, {"member": "Pt", "note": "The finer k-mesh moved r²SCAN+rVV10's barrier from 0.27 to 0.34 eV, so it probably depends on the cell's size too.", "r²SCAN+rVV10": 6.03, "HSE06+rVV10": 5.91, "rev-vdW-DF2": 5.89, "RPBE": 4.8}, {"member": "Au", "r²SCAN+rVV10": 3.82, "HSE06+rVV10": 3.99, "rev-vdW-DF2": 3.32, "RPBE": 2.37}]}]}